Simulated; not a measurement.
{"formula": "Y6Au2C", "space_group": "P2_1/c", "property": "relaxed structure and formation energy", "method": {"name": "r²SCAN", "program": "our DFT code", "known_error": "On alloys and other crystals with few anions or none in our tests, it missed measured formation enthalpies by 0.05 eV per atom and volumes by 1.5% on average. Its competing phases and elements may have used any of our builds. Put on one zero, their energies agreed within 0.13 meV per atom in nine of ten, but about one magnetic run in fifty ended in another state."}, "notes": ["A learned potential took the relaxation's first steps, and DFT finished it. No distortion of lower symmetry was looked for, except any that an order of spins or orbitals brings, so the crystal may be unstable against one.", "The values with spin–orbit coupling rest on a further run, with no atom moved. All the others leave it out. In our tests on six compounds, our DFT code and VASP differed by 0.01 eV per atom on average in the coupling's effect on the formation energy.", "The hull is built from a list of measured and predicted phases of these elements, in the same method. Most of those were relaxed by a learned potential and then loosely by DFT, which in a few left the potential's cell as it was.", "In our tests the cohesive energies of 22 transition metals missed by 0.4 eV per atom on average, and a compound carries its elements' errors in proportion.", "The states at the Fermi level are averaged over about 0.1 eV.", "A label such as Y1 counts that element's sites, in the structure's order.", "The formation energy is relative to hcp Y (ferromagnetic in r²SCAN, unlike the real metal; the moments lower that metal by about 40 meV per Y atom), fcc Au and graphite.", "Our list of phases has no other structure of this formula, so none was compared."], "values": {"formation_energy_eV_per_atom": -0.607, "energy_above_hull_meV_per_atom": 5, "cohesive_energy_eV_per_atom": 4.96, "band_gap_eV": 0.0, "states_at_fermi_level_per_eV_per_atom": 1.13, "unenhanced_sommerfeld_coefficient_mJ_per_K2_per_mol_of_atoms": 2.67, "density_g_per_cm3": 6.8, "volume_Å3_per_atom": 25.49, "magnetic_order": "none", "formation_energy_with_spin_orbit_eV_per_atom": -0.631, "band_gap_with_spin_orbit_eV": 0.0, "states_at_fermi_level_with_spin_orbit_per_eV_per_atom": 1.07, "dimensions_of_bonding": 3, "is_polar": false, "nearest_neighbours_Å": {"Y–C": 2.45, "Y–Au": 2.91}, "neighbours": {"Y1": "1 C at 2.45 Å, 2 Au at 2.91 and 3.00 Å and 8 Y at 3.43 to 3.73 Å", "Y2": "1 C at 2.46 Å, 3 Au (1 at 2.96, 1 at 3.08 and 1 at 3.50 Å) and 8 Y at 3.47 to 3.72 Å", "Y3": "1 C at 2.45 Å, 3 Au (1 at 2.94, 1 at 3.07 and 1 at 3.45 Å) and 9 Y at 3.43 to 3.83 Å", "Au": "8 Y at 2.91 to 3.50 Å", "C": "6 Y (4 at 2.45 and 2 at 2.46 Å) [CY₆ octahedron]"}, "lowest_mixture_of_other_formulas": [{"formula": "Y2Au", "space_group": "Pnma", "share_of_atoms": 0.667, "formation_energy_eV_per_atom": -0.709, "structure_is_from": "the Materials Project"}, {"formula": "Y2C", "space_group": "R-3m", "share_of_atoms": 0.333, "formation_energy_eV_per_atom": -0.418, "structure_is_from": "the Materials Project"}], "energy_above_that_mixture_meV_per_atom": 5}, "structure": {"cell": {"a": 6.697, "b": 7.024, "c": 11.757, "beta": 123.94}, "sites": [["Y", "4e", 0.1346, 0.0243, 0.2407], ["Y", "4e", 0.2476, 0.7127, 0.0542], ["Y", "4e", 0.3445, 0.1973, 0.0531], ["Au", "4e", 0.2808, 0.0685, 0.7516], ["C", "2a", 0, 0, 0]], "relaxed_in": "r²SCAN", "before_relaxation": {"source": "a calculated one from the Alexandria database", "space_group": "P2_1/c", "cell": {"a": 6.732, "b": 7.055, "c": 11.759, "beta": 124.13}, "sites": [["Y", "4e", 0.1386, 0.0222, 0.2417], ["Y", "4e", 0.2448, 0.7121, 0.0522], ["Y", "4e", 0.3438, 0.1965, 0.0517], ["Au", "4e", 0.2794, 0.0689, 0.7509], ["C", "2a", 0, 0, 0]]}}, "notes_on_the_results": {"notes": ["No lower state came from starting with parallel or opposed spins."]}, "run_times": {"relaxation_and_ground_state": ["The learned potential PET-MAD, first guess at the structure, which DFT may not use (18 atoms): 10 s on 4 vCPUs (AMD EPYC).", "Our DFT code, r²SCAN single point (18 atoms, 24 k-points, spin-polarised): 64 s on 4 vCPUs (AMD EPYC).", "Our DFT code, r²SCAN single point, 19 runs (18 atoms): from 9 s (72 k-points, light settings) to 39 s (72 k-points, spin-polarised, light settings) on 16 vCPUs (AMD EPYC), summing to 8.7 min.", "Our DFT code, r²SCAN relaxation (18 atoms, 96 k-points, 7 steps): 30 s on 16 vCPUs (AMD EPYC).", "Our DFT code, r²SCAN single point with band energies (18 atoms, 96 k-points, bands at 164 k-points): 28 s on 16 vCPUs (AMD EPYC).", "Our DFT code, r²SCAN single point with density of states (18 atoms, 54 k-points, 432-point k-mesh for the density of states): 19 s on 16 vCPUs (AMD EPYC).", "Our DFT code, r²SCAN+SOC single point with density of states (18 atoms, 54 k-points, 432-point k-mesh for the density of states): 73 s on 16 vCPUs (AMD EPYC).", "Together these used 3.1 vCPU-hours."]}}